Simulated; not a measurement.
{"formula": "K3Sc3USe8", "space_group": "R-3m", "property": "a calculation that gave no result", "of": {"calculation": "an absorption spectrum", "settings": {"gap": "HSE06", "wavelength": 589, "thickness": 500}}, "method": {"name": "an absorption spectrum, for the crystal as relaxed in r²SCAN+rVV10", "program": "dft"}, "notes": ["The remaining notes are on the crystal's structure and ground state.", "A partly filled 5f shell has several states in r²SCAN, and a calculation can end in one that is up to 0.1 eV per atom above the lowest, with another gap and another ranking of the magnetic orders.", "The ground state's moments on uranium are the spins alone, without the orbital moments that spin–orbit coupling brings. The real moments on uranium, and their order, may be quite different, or they may vanish.", "r²SCAN+rVV10 can choose the wrong magnetic order, or give one to a crystal that really has none."], "caution": "The crystal's structure or ground state is in some doubt; see the notes after the results.", "structure": {"cell": {"a": 7.972, "c": 22.795}, "sites": [["K", "9d", 0.5, 0, 0.5], ["Sc", "9e", 0.5, 0, 0], ["U", "3a", 0, 0, 0], ["Se", "6c", 0, 0, 0.268], ["Se", "18h", 0.1603, 0.8397, 0.5998]], "relaxed_in": "r²SCAN+rVV10", "starting_structure": "a calculated one from the Alexandria database"}, "ground_state": {"method": "r²SCAN+rVV10", "program": "dft", "energy_above_hull_meV_per_atom": 6, "magnetic_order": "ferromagnetic", "kind_of_order_is_decided_in_this_method": false}, "notes_on_the_results": {"notes": ["The electrons settled in another state when the spectrum was calculated.", "The remaining notes are on the crystal's structure and ground state.", "The magnetic order is undecided, since an order that lay near or below parallel spins in rougher runs has no final run on this structure.", "The gap depends on the magnetic order: on the k-points of the final runs in r²SCAN+rVV10, an order with opposed spins at +2.7 meV per U has a gap about 0.3 eV wider than the given order's.", "A distortion to a lower symmetry strains the crystal by up to 0.2% and shifts atoms by up to 0.01 Å, which is averaged out in the structure that is given.", "In r²SCAN+rVV10, a gap as narrow as this crystal's is often half the real one, or less."]}, "run_times": {"this_calculation": ["r²SCAN+rVV10 single point with independent-particle optics, stopped by an error (15 atoms, 100 k-points, 102 empty bands, spin-polarised): 3.2 min on 16 vCPUs (Intel Xeon).", "r²SCAN+rVV10 single point with independent-particle optics (15 atoms, 100 k-points, 1 k-point for the optics, 51 empty bands, spin-polarised): 2.7 min on 16 vCPUs (Intel Xeon).", "Together these used 93 vCPU-minutes."]}}